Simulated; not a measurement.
{"formula": "GdNiSb2", "space_group": "P4/nmm", "property": "orbital make-up of the electronic states", "method": {"name": "r²SCAN, with Löwdin's projections of the states", "program": "our DFT code", "known_error": "In our tests on 61 crystals, our DFT code and VASP agreed within 0.05 eV on a centre and 1 point on a share nine times in ten, but another choice of orbitals often changes a share by 10 to 60% of itself, and typically moves a centre by 0.1 eV, or by 0.3 for an early metal's d and 0.7 for a metal's p."}, "notes": ["Our DFT code projects the states on free atoms' orbitals, made orthogonal by Löwdin's method, and our own script averages over energy, so counts and shares are approximate.", "A shell's centre is the mean energy of the middle 80% of its filled states, over all its element's atoms, and its marks are the means around their 10% and 90% points. Its count includes its share of the bonds, so a formally empty shell has one too.", "r²SCAN puts Gd's filled 4f states about 3 eV too high, and its empty ones too low.", "Energies are from the Fermi level, and states are counted down to −12 eV, or −17 for Gd 5d, Sb 5s and Sb 5p. A shell may have gaps between its marks, so its centre is a mean and needn't be a level. Weight in a distant band can pull a mark far out, and the centre too.", "Densities of states are of both spins, and are converged to about 5%, except beside narrow peaks and in dips. Those at the Fermi level are averaged over about 0.1 eV, so beside a steep edge they take in its tail.", "The rest of the states lies in shells that aren't named, such as most elements' outer s, or in no orbital, as between the atoms. Most metals' empty p shells aren't projected on, so their neighbours' counts and shares take in part of that weight.", "The d shell of Gd is wide enough to take in part of the neighbours' states, so its weight in the filled states and at the Fermi level can be too high.", "These states are calculated without spin–orbit coupling, which would split Gd 4f and Sb 5p.", "The remaining notes are on the crystal's structure and ground state.", "r²SCAN can choose the wrong magnetic order in a metal."], "values": {"filled_shells": {"Gd 5d": {"electrons_per_atom": 2.3, "centre_eV": -2.86, "lower_mark_eV": null, "upper_mark_eV": -0.5}, "Gd 4f": {"electrons_per_atom": 7.1, "centre_eV": -5.64, "lower_mark_eV": -5.7, "upper_mark_eV": -5.6}, "Ni 3d": {"electrons_per_atom": 9.0, "centre_eV": -1.82, "lower_mark_eV": -3.4, "upper_mark_eV": -0.7}, "Sb 5s": {"electrons_per_atom": 1.6, "centre_eV": -9.73, "lower_mark_eV": -11.3, "upper_mark_eV": -5.1}, "Sb 5p": {"electrons_per_atom": 3.5, "centre_eV": -3.3, "lower_mark_eV": -5.9, "upper_mark_eV": -1.0}}, "states_at_the_fermi_level_per_eV_per_atom": 0.55, "mean_states_per_eV_per_atom_in_ranges_from_the_fermi_level": {"−1.5 to 0 eV": 0.81, "−0.3 to 0 eV": 0.63, "0 to 0.3 eV": 0.46, "0 to 1.5 eV": 0.97}, "shares_at_the_fermi_level_percent": {"Ni 3d": 36, "Sb 5p": 33, "Gd 5d": 22, "Gd 4f": 3, "Sb 5s": 2, "the rest": 4}, "states_at_the_fermi_level_per_eV_per_atom_of_its_element": {"Gd 5d": 0.48, "Gd 4f": 0.056, "Ni 3d": 0.79, "Sb 5s": 0.028, "Sb 5p": 0.37}}, "structure": {"origin_choice": 2, "cell": {"a": 4.348, "c": 9.557}, "sites": [["Gd", "2c", 0.25, 0.25, 0.2396], ["Ni", "2a", 0.75, 0.25, 0], ["Sb", "2b", 0.75, 0.25, 0.5], ["Sb", "2c", 0.25, 0.25, 0.8646]], "relaxed_in": "r²SCAN", "starting_structure": "a calculated one from the Open Quantum Materials Database"}, "ground_state": {"method": "r²SCAN", "program": "our DFT code", "energy_above_hull_meV_per_atom": 54, "magnetic_order": "antiferromagnetic"}, "notes_on_the_results": {"notes": ["Part of Gd 5d lies far down, among the s bands, which pull its lower mark down to −8.5 eV, so that isn't given as a value.", "Within 1.5 eV of the Fermi level the density of states, per eV and atom and averaged over about 0.1 eV, is highest (6.51) at the upper end of that range. Within 1.5 eV of the Fermi level it is lowest (0.31) at +0.80 eV."]}, "run_times": {"this_property": ["Our DFT code, r²SCAN single point with density of states (8 atoms, 256 k-points, 1,575-point k-mesh for the density of states, spin-polarised): 72 s on 16 vCPUs (AMD EPYC)."]}}